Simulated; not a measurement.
{"formula": "Zn(N3)2", "space_group": "P2_1/c", "property": "Seebeck coefficient against doping and temperature", "of": {"carriers": "holes"}, "method": {"name": "Boltzmann equation at a constant relaxation time, on r²SCAN's bands with spin–orbit coupling and without rVV10", "program": "The DFT code and BoltzTraP2 26.3.1", "known_error": "In our only tests with gaps over 1 eV in r²SCAN, on three oxides and TiCoSb, whose gaps reach 2.2 eV, it fell short of all 14 measured coefficients, typically by a third. Our checks add no k-points between the lines that a note describes, so a value can occasionally be off by several times what they show, above all where many bands cross near an edge, as in a supercell."}, "notes": ["Each mass is that of one parabolic band with as many holes and the same conductivity or Seebeck coefficient.", "The values without an axis are for grains of all orientations side by side. In so low a symmetry the axes are the conductivity's principal ones, which are found anew at each doping and temperature.", "While one sign of carrier conducts, the coefficient depends on how the relaxation time changes with energy, and not on its length. The second set of values has scattering in proportion to the density of states, which in doped crystals missed measurements by more, nearly always falling short, and sometimes had the wrong sign.", "Doping only moves the Fermi level in the static crystal's bands, which is crude at 10²¹ per cm³. Phonon drag and polarons are left out, and whether the crystal can be so doped or so heated isn't calculated.", "The remaining notes are on the crystal's structure and ground state.", "r²SCAN makes azides too stable beside N₂. So an azide can seem stable though the real one would release energy by giving off N₂.", "The gap in r²SCAN+rVV10 is typically 20 to 30% too narrow, by our tests."], "caution": "Some of these results are doubtful; see the notes after them.", "structure": {"cell": {"a": 3.433, "b": 16.053, "c": 7.275, "beta": 111.31}, "sites": [["Zn", "4e", 0.0558, 0.0847, 0.1026], ["N", "4e", 0.1604, 0.5378, 0.6741], ["N", "4e", 0.1965, 0.74, 0.6392], ["N", "4e", 0.2962, 0.7016, 0.2324], ["N", "4e", 0.3633, 0.0961, 0.5355], ["N", "4e", 0.3938, 0.6386, 0.3318], ["N", "4e", 0.4065, 0.5677, 0.8233]], "relaxed_in": "r²SCAN+rVV10", "starting_structure": "a calculated one from the Materials Project"}, "values": {"net_doping_per_cm3": [1e+18, 1e+19, 1e+20, 1e+21], "seebeck_coefficient_microvolt_per_K": {"300 K": [696, 497, 299, 100], "600 K": [753, 555, 356, 161], "900 K": [798, 600, 402, 207]}, "seebeck_coefficient_with_scattering_by_density_of_states_microvolt_per_K": {"300 K": [687, 489, 292, 98], "600 K": [733, 534, 336, 132], "900 K": [764, 566, 367, 167]}, "seebeck_coefficient_by_axis_microvolt_per_K": {"best conducting": {"300 K": [699, 501, 302, 102], "600 K": [752, 554, 356, 158], "900 K": [796, 597, 399, 204]}, "second": {"300 K": [692, 494, 295, 97], "600 K": [767, 568, 371, 182], "900 K": [819, 621, 423, 231]}, "third": {"300 K": [null, null, null, null], "600 K": [null, null, null, null], "900 K": [null, null, null, null]}}, "conductivity_over_relaxation_time_1e18_per_ohm_m_s": {"300 K": [0.0066, 0.066, 0.65, 5.7], "600 K": [0.005, 0.05, 0.5, 4.4], "900 K": [0.0038, 0.038, 0.37, 3.4]}, "conductivity_over_relaxation_time_by_axis_1e18_per_ohm_m_s": {"best conducting": {"300 K": [0.016, 0.16, 1.6, 14], "600 K": [0.012, 0.12, 1.2, 11], "900 K": [0.0092, 0.092, 0.91, 8.3]}, "second": {"300 K": [0.0024, 0.024, 0.24, 2.0], "600 K": [0.0019, 0.019, 0.19, 1.7], "900 K": [0.0016, 0.016, 0.16, 1.5]}, "third": {"300 K": [null, null, null, null], "600 K": [null, null, null, null], "900 K": [null, null, null, null]}}, "fermi_level_below_the_valence_band_top_eV": {"300 K": [-0.16, -0.1, -0.03, 0.05], "600 K": [-0.36, -0.24, -0.12, 0.02], "900 K": [-0.58, -0.4, -0.22, -0.03]}, "conductivity_mass_in_electron_masses": {"300 K": [4.3, 4.3, 4.3, 4.9], "600 K": [5.6, 5.6, 5.7, 6.4], "900 K": [7.4, 7.5, 7.5, 8.3]}, "seebeck_mass_in_electron_masses": {"300 K": [4.8, 4.8, 4.7, 3.6], "600 K": [3.7, 3.7, 3.7, 3.4], "900 K": [3.5, 3.5, 3.5, 3.4]}, "highest_power_factor_over_relaxation_time_1e10_W_per_m_K2_s": {"300 K": 8.0, "600 K": 12, "900 K": 15}, "doping_at_that_power_factor_per_cm3": {"300 K": 4e+20, "600 K": 7e+20, "900 K": 1e+21}, "seebeck_coefficient_at_that_power_factor_microvolt_per_K": {"300 K": 183, "600 K": 186, "900 K": 207}, "gap_of_these_bands_eV": 3.86}, "ground_state": {"method": "r²SCAN+rVV10", "program": "dft", "energy_above_hull_meV_per_atom": 405, "magnetic_order": "none"}, "notes_on_the_results": {"notes": ["The bands have a gap of 3.86 eV, against a gap of 3.86 eV without spin–orbit coupling.", "The sums count the calculated bands' states within 1.2 eV of the band edges, with BoltzTraP2's limit on the Fermi function's argument (fd._FD_XMAX) set to 60. For the second set, our script finds the mean squared velocity at each energy in bins of 0.005 meV, on up to eight randomly shifted k-meshes.", "BoltzTraP2 interpolated the bands from 396 k-points that symmetry leaves distinct, and misses further points near the edges by about 1 meV. The crystal's lattice planes lie up to 16.1 Å apart, so each k-point near a band edge was put on a line of 16 across the zone, at right angles to those planes. As a check, the sums were repeated with lines of half as many, and with a Fourier series that is smoother from one line to the next, each time with other random shifts. That changes the given tables of Seebeck coefficients and conductivities by 3% or less, with a coefficient's size taken as at least 86 μV/K and at most 500. Any that it changes by over 5%, or doesn't give, is null, as is an axis's coefficient wherever its conductivity is. So is any mass or power factor that rests on one, or itself changes by over 10%, or whose best doping isn't settled.", "The highest power factor is sought among the dopings of 10¹⁷ to 10²¹ per cm³ that give the coefficient the carriers' own sign, and leave the Fermi level within 0.5 eV of the gap. At 900 K it is still rising at one of those limits."]}, "run_times": {"this_property": ["r²SCAN single point, 2 runs (28 atoms): 15 s (28 k-points) and 26 s (120 k-points) on 4 vCPUs (Intel Xeon).", "r²SCAN single point with band energies (28 atoms, 28 k-points, bands at 75 k-points): 17 s on 16 vCPUs (Intel Xeon).", "r²SCAN single point with band energies, 2 runs (28 atoms, 28 k-points): 17 s (bands at 36 k-points) and 17 s (bands at 10 k-points) on 4 vCPUs (Intel Xeon 6975P-C).", "r²SCAN+SOC single point with band energies, 4 runs (28 atoms, 28 k-points): from 37 s (bands at 47 k-points) to 4.8 min (bands at 161 k-points) on 16 vCPUs, summing to 10 min.", "BoltzTraP2, band interpolation and Boltzmann transport, 3 runs (28 atoms, 20 bands): from 21 s (220 irreducible k-points) to 44 s (396 irreducible k-points) on 4 vCPUs (AMD EPYC), summing to 1.8 min.", "Together these used 3.0 vCPU-hours."]}}